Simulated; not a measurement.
{"formula": "Y5BiSb4", "space_group": "Immm", "property": "Bader charges", "method": {"name": "r²SCAN+rVV10, with Bader's analysis of the density", "program": "our DFT code", "known_error": "In our tests on over 100 crystals, our DFT code's and VASP's mean charges of an element differed by 0.01 e in the median, and by about 0.3 e at most, in perchlorates, where our DFT code's match a calculation with all the electrons."}, "notes": ["A Bader charge is not an oxidation state: in a salt it's usually smaller, and in an alloy it also counts how the atoms share the space.", "Our own script averages the atoms' charges, and gives any maximum of the density on a bond between two like atoms of a non-metal or metalloid to those atoms.", "Electrons between the atoms, as in an electride, count as an atom's unless the density has a maximum there.", "The values leave out spin–orbit coupling."], "structure": {"cell": {"a": 4.387, "b": 6.202, "c": 21.942}, "sites": [["Y", "2a", 0, 0, 0], ["Y", "4i", 0, 0, 0.1996], ["Y", "4i", 0, 0, 0.3978], ["Bi", "2d", 0.5, 0, 0.5], ["Sb", "4j", 0.5, 0, 0.1], ["Sb", "4j", 0.5, 0, 0.2991]], "relaxed_in": "r²SCAN+rVV10", "starting_structure": "a calculated one from the Alexandria database"}, "values": {"mean_charges_e": {"Y": 1.73, "Bi": -1.66, "Sb": -1.75}, "mean_basin_volumes_Å3": {"Y": 16.9, "Bi": 43.5, "Sb": 42.6}}, "ground_state": {"method": "r²SCAN+rVV10", "program": "our DFT code", "energy_above_hull_meV_per_atom": 1, "magnetic_order": "none"}, "run_times": {"this_property": ["Our DFT code, r²SCAN+rVV10 single point with Bader charges (10 atoms, 336 k-points): 9 s on 16 vCPUs (AMD EPYC)."]}}